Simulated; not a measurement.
{"formula": "Cs2Ag2Ni(SCN)6·2H2O", "space_group": "P2_1/c", "property": "orbital make-up of the electronic states", "method": {"name": "r²SCAN+rVV10, with Löwdin's projections of the states", "program": "our DFT code", "known_error": "In our tests on 61 crystals, our DFT code and VASP agreed within 0.05 eV on a centre and 1 point on a share nine times in ten, but another choice of orbitals often changes a share by 10 to 60% of itself, and typically moves a centre by 0.1 eV, or by 0.3 for an early metal's d and 0.7 for a metal's p."}, "notes": ["Our DFT code projects the states on free atoms' orbitals, made orthogonal by Löwdin's method, and our own script averages over energy, so counts and shares are approximate.", "A shell's centre is the mean energy of the middle 80% of its filled states, over all its element's atoms, and its marks are the means around their 10% and 90% points. Its count includes its share of the bonds, so a formally empty shell has one too.", "What a shell has below the lowest energy that is counted, as in the 2s bands of N, O and F, is left out, so its count can be short.", "Energies are from the valence-band top, and states are counted down to −12 eV, or −17 for Cs 5p. A shell may have gaps between its marks, so its centre is a mean and needn't be a level. Weight in a distant band can pull a mark far out, and the centre too.", "The shares of the highest filled and the lowest empty state are means over any states that are degenerate with them. Those within 0.3 eV can differ, since a flatter band nearby can outweigh that state.", "The rest of the states lies in shells that aren't named, such as most elements' outer s, or in no orbital, as between the atoms. Most metals' empty p shells aren't projected on, so their neighbours' counts and shares take in part of that weight.", "The empty d shell of Cs isn't projected on, so the other atoms' shares take in part of that weight.", "These states are calculated without spin–orbit coupling, which would split Cs 5p.", "The remaining notes are on the crystal's structure and ground state.", "Without a U, the gap in r²SCAN+rVV10 of a compound with moments on an open d shell can be several times too narrow.", "r²SCAN+rVV10 can choose the wrong magnetic order, or give one to a crystal that really has none."], "caution": "The crystal's structure or ground state is in some doubt; see the notes after the results.", "values": {"filled_shells": {"Cs 5p": {"electrons_per_atom": 6.0, "centre_eV": -7.55, "lower_mark_eV": -7.8, "upper_mark_eV": -6.4}, "Ag 4d": {"electrons_per_atom": 9.9, "centre_eV": -2.69, "lower_mark_eV": -3.9, "upper_mark_eV": -0.9}, "Ni 3d": {"electrons_per_atom": 8.2, "centre_eV": -2.08, "lower_mark_eV": -5.5, "upper_mark_eV": -0.7}, "C 2p": {"electrons_per_atom": 2.1, "centre_eV": -4.58, "lower_mark_eV": -6.0, "upper_mark_eV": -3.2}, "O 2p": {"electrons_per_atom": 5.0, "centre_eV": -5.45, "lower_mark_eV": -8.7, "upper_mark_eV": -2.6}, "N 2p": {"electrons_per_atom": 3.7, "centre_eV": -3.98, "lower_mark_eV": -6.7, "upper_mark_eV": -0.8}, "H 1s": {"electrons_per_atom": 0.4, "centre_eV": -8.24, "lower_mark_eV": -8.8, "upper_mark_eV": -5.4}, "S 3p": {"electrons_per_atom": 4.3, "centre_eV": -2.88, "lower_mark_eV": -6.8, "upper_mark_eV": -0.4}}, "shares_within_0.3_eV_of_the_valence_band_top_percent": {"S 3p": 55, "Ag 4d": 20, "N 2p": 18, "Ni 3d": 4, "the rest": 2}, "shares_within_0.3_eV_of_the_conduction_band_bottom_percent": {"Ni 3d": 76, "O 2p": 4, "N 2p": 4, "C 2p": 3, "S 3p": 2, "the rest": 9}, "shares_of_the_highest_filled_state_percent": {"S 3p": 53, "N 2p": 18, "Ag 4d": 17, "Ni 3d": 10, "the rest": 2}, "shares_of_the_lowest_empty_state_percent": {"Ni 3d": 79, "O 2p": 8, "C 2p": 2, "N 2p": 2, "S 3p": 1, "H 1s": 1, "the rest": 7}, "other_spins_edge_below_the_valence_band_top_eV": 0.02, "other_spins_edge_above_the_conduction_band_bottom_eV": 1.07, "top_and_bottom_have_opposite_spins": false}, "structure": {"cell": {"a": 7.309, "b": 19.091, "c": 7.295, "beta": 95.72}, "sites": [["Cs", "4e", 0.2223, 0.1166, 0.4589], ["Ag", "4e", 0.2788, 0.7079, 0.0517], ["Ni", "2a", 0, 0, 0], ["C", "4e", 0.0209, 0.659, 0.6231], ["C", "4e", 0.1916, 0.5451, 0.1542], ["C", "4e", 0.4788, 0.1512, 0.9576], ["O", "4e", 0.274, 0.0166, 0.1136], ["N", "4e", 0.0101, 0.604, 0.5522], ["N", "4e", 0.1002, 0.5182, 0.2571], ["N", "4e", 0.4773, 0.1011, 0.8633], ["H", "4e", 0.3344, 0.0414, 0.0192], ["H", "4e", 0.3454, 0.5265, 0.6364], ["S", "4e", 0.0329, 0.7345, 0.7306], ["S", "4e", 0.3077, 0.5785, 0.9958], ["S", "4e", 0.4744, 0.2194, 0.0935]], "relaxed_in": "r²SCAN+rVV10", "starting_structure": "a calculated one from the Open Quantum Materials Database"}, "ground_state": {"method": "r²SCAN+rVV10", "program": "our DFT code", "energy_above_hull_meV_per_atom": 180, "magnetic_order": "ferromagnetic", "kind_of_order_is_decided_in_this_method": false}, "notes_on_the_results": {"notes": ["The highest energy at which Cs 5p holds most of the states is −7.46 eV, and the next band begins 0.10 eV above that.", "The remaining notes are on the crystal's structure and ground state.", "The magnetic order is undecided, since the lowest states are too close to rank with confidence. The spins lie 7.3 Å or more apart and hardly couple, so they would be paramagnetic at all but the lowest temperatures."]}, "run_times": {"this_property": ["Our DFT code, r²SCAN+rVV10 single point with density of states (58 atoms, 48 k-points, 192-point k-mesh for the density of states, spin-polarised): 23 min on 16 vCPUs (Intel Xeon)."]}}